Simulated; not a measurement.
{"formula": "(H3O)In(HPO3)2", "space_group": "P6_3mc", "property": "band gap", "method": {"name": "HSE06, without phonons or spin–orbit coupling, but for the values that name the coupling", "program": "dft"}, "caution": "The crystal's structure or ground state is in some doubt; see the notes after the results.", "structure": {"cell": {"a": 5.52, "c": 12.239}, "sites": [["In", "2b", "1/3", "2/3", 0], ["H", "2a", 0, 0, 0.0477], ["H", "2b", "1/3", "2/3", 0.7421], ["H", "6c", 0.2346, 0.7654, 0.3335], ["P", "2a", 0, 0, 0.4336], ["P", "2b", "1/3", "2/3", 0.6285], ["O", "2b", "1/3", "2/3", 0.3091], ["O", "6c", 0.1515, 0.8485, 0.8916], ["O", "6c", 0.4858, 0.5142, 0.5941]], "relaxed_in": "r²SCAN+rVV10", "starting_structure": "a measured one from the Crystallography Open Database"}, "values": {"band_gap_eV": 5.92, "gap_type": "direct", "valence_top_at": "Γ", "conduction_bottom_at": "Γ", "least_direct_gap_eV": 5.92, "band_gap_with_spin_orbit_eV": 5.92}, "ground_state": {"method": "r²SCAN+rVV10", "program": "dft", "energy_above_hull_meV_per_atom": 55, "band_gap_eV": 4.74, "magnetic_order": "none"}, "notes_on_the_results": {"notes": ["Spin–orbit coupling doesn't change the gap in r²SCAN on this structure, and so is taken not to change HSE06's.", "The remaining notes are on the crystal's structure and ground state.", "Its cell's c ends 7% shorter than in the measured structure from which it began. The calculation leaves out thermal and zero-point expansion."], "on_the_method": {"known_error": "In our tests on crystals other than halides to which it gave 4 to 6 eV, HSE06 missed 14 measured band gaps by 0.4 eV on average, nearly always too narrow, and 28 edges of absorption by as much, either way."}}, "run_times": {"this_property": ["HSE06 single point with band energies (30 atoms, 32 k-points, bands at 2 k-points): 30 s on 16 vCPUs (AMD EPYC).", "r²SCAN single point, 2 runs (30 atoms): 13 s (32 k-points) and 21 s (147 k-points) on 4 vCPUs (AMD EPYC).", "r²SCAN single point with band energies (30 atoms, 32 k-points, bands at 36 k-points): 12 s on 16 vCPUs (AMD EPYC).", "r²SCAN single point with band energies (30 atoms, 32 k-points, bands at 3 k-points): 14 s on 4 vCPUs (AMD EPYC).", "r²SCAN+SOC single point with band energies (30 atoms, 32 k-points, with a search for the band edges over many further k-points): 50 s on 16 vCPUs (AMD EPYC).", "Together these used 28 vCPU-minutes.", "Of these, the runs added for a study of the band edges with spin–orbit coupling (methods run: r²SCAN, r²SCAN+SOC) used 20 vCPU-minutes.", "A calculation may also rest on runs that weren't added for it."]}}